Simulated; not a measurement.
{"material": "amorphous B₄₀Mo₃₇W₁₃N₁₀", "nominal_atomic_percent": {"B": 40.0, "Mo": 37.0, "N": 10.0, "W": 13.0}, "how_its_cells_were_made": "The learned potential PET-MAD-S 1.6 cooled 6 melts of about 100 atoms (starting temperature 3700 to 4400 K) at 100 to 120 K/ps, with its pressure corrected to DFT's, to 45% of their starting temperature, and then to 300 K in a few ps. VASP, in r²SCAN at one k-point, without spin, then relaxed each glass's atoms and volume at 0 K. Springs keep nitrogen atoms from pairing while a cell is hot, so a real melt might lose that nitrogen as gas. So fast a quench leaves more disorder than a real glass has, and the composition may really crystallise or unmix.", "cells": 6, "density": {"method": "The volume that VASP's r²SCAN gave after the learned potential's quench.", "known_error": "Against 31 measured amorphous metals it was 3% high on average, and its root-mean-square error in a change was 9%.", "g_per_cm3": 9.69}, "resistivity": {"method": "Calculated by the Kubo–Greenwood formula, in r²SCAN without spin, by our plane-wave PAW DFT code, at 500 eV on a shifted 3×3×3 mesh. The formula's delta function is broadened to a half-width of 0.1 eV at 1/e of its height. The cells' conductivities are averaged over the axes and then over the cells. The structure is VASP's relaxed one, with no thermal motion, so the temperature enters only by the Fermi function. Spin–orbit coupling, localisation beyond the cell, and a real sample's impurities, voids and surfaces are left out.", "known_error": "It narrowly missed our bar on 93 measured amorphous metals with under 40% of Mn, Fe and Co. It was about 10% low on average, and the root-mean-square error of the logarithm was 26% (32% among films), against 53% for one constant. By a split made afterwards, the 71 that are based on transition metals give 21% against 28%, with 83% of clearly different pairs in the right order, where our bar is 85%. All ten that measure over 300 µΩ cm came out at 0.4 to 0.7 of that. Only one of the 93 held nitrogen, and none was a boride or phosphide of an early transition metal.", "numerical_tests": "In tests on other cells, a 4×4×4 mesh moved seven resistivities by −2 to +7%. In PBEsol, 200 atoms moved three glasses' by about 1%, and raised a better conductor's by 19%. Our own sum on VASP's matrix elements agreed within 3% in three cells, in r²SCAN and PBEsol.", "cautions": ["Some of these results are doubtful; see the notes after them."], "at_300_k_microohm_cm": 172.0, "its_standard_error_over_the_cells": 8.0, "by_cell_microohm_cm": {"1": 161.0, "2": 198.0, "3": 158.0, "4": 170.0, "5": 198.0, "6": 158.0}, "at_other_broadenings_microohm_cm": {"0.05 eV": 176.0, "0.2 eV": 172.0, "0.4 eV": 163.0}, "notes_on_the_results": {"cautions": ["In cells 1, 2, 3 and 5, the program found no broadening at which the conductivity is level at 300 K.", "Among the checked alloys that were calculated at 100 to 200 µΩ cm, one constant did as well as this method (22%), so a small difference from another such alloy may not be real."]}}, "thermal_conductivity": {"method": "The electrons' part is from the same Kubo–Greenwood sums, in r²SCAN without spin, by our plane-wave PAW DFT code. The vibrations' part is by the harmonic theory of Allen and Feldman, in r²SCAN without spin, by our plane-wave PAW DFT code. That relaxed the atoms of cells 1 and 2 again, and found the force constants by perturbation theory, at 500 eV and Γ with the levels smeared by 0.2 eV. They were interpolated to 4×4×4 wavevectors, and the theory's delta function was given a standard deviation of 0.92 to 0.96 meV. The structure is frozen at every temperature. Anharmonicity and the long free paths of sound waves are left out.", "known_error": "It failed our check on 17 totals from laboratories, with a root-mean-square error of the logarithm of 44%, against 42% for a guess from one resistivity for all. Without one paper's three Fe–Sn films, whose values are indirect, those are 27 and 39%. By a split made afterwards, the seven non-magnetic ones, all bulk glasses of Zr or Pd, give 9 and 15%, but are too few to judge by. The electrons' part has the resistivity's error. In five non-magnetic glasses the vibrations' part was 0.4 to 0.8 of what the measured total leaves after the Wiedemann–Franz law. Only room temperature was compared.", "total_at_300_k_w_per_m_k": 4.71, "electrons_part_at_300_k_w_per_m_k": 4.13, "their_lorenz_number_v2_per_k2": 2.37e-08, "vibrations_part_at_300_k_w_per_m_k": 0.58, "total_by_temperature_w_per_m_k": {"100 K": 1.83, "150 K": 2.6, "200 K": 3.32, "250 K": 4.02, "300 K": 4.71, "400 K": 6.1, "500 K": 7.52, "600 K": 8.98}}, "thermopower": {"method": "The same Kubo–Greenwood sums, in r²SCAN without spin, by our plane-wave PAW DFT code.", "known_error": "It isn't converged in the mesh or the broadening, and halving or doubling that flipped its sign in about a third of 270 alloys. In three papers' nine glasses, eight of them based on Ca or Ga, its sign was right, and its root-mean-square error was 4 µV/K, against 6 for guessing zero. It didn't follow their changes with composition.", "at_300_k_microvolt_per_k": 2.6, "its_standard_error_over_the_cells": 2.0, "at_other_broadenings_microvolt_per_k": {"0.05 eV": 6.9, "0.2 eV": 0.5}}, "density_of_states": {"method": "Our sums over the same levels, in r²SCAN without spin, by our plane-wave PAW DFT code, each broadened by exp(−x²/s²) with s = 0.15 eV, and counting both spins.", "known_error": "It wasn't checked against measurements. A measured Sommerfeld coefficient is larger than the bare one, by the electrons' coupling to vibrations and spins.", "at_the_fermi_level_per_ev_and_atom": 0.41, "bare_sommerfeld_coefficient_mj_per_k2_and_mole_of_atoms": 0.96, "by_depth_below_the_fermi_level_per_ev_and_atom": {"0.5 eV": 0.42, "1 eV": 0.46, "1.5 eV": 0.5, "2 eV": 0.55, "2.5 eV": 0.62, "3 eV": 0.63, "3.5 eV": 0.63, "4 eV": 0.63, "4.5 eV": 0.57, "5 eV": 0.51, "5.5 eV": 0.44, "6 eV": 0.38, "6.5 eV": 0.41, "7 eV": 0.38, "7.5 eV": 0.28, "8 eV": 0.22}}, "thermodynamics": {"method": "Our harmonic sums over the modes of cells 1 and 2, in r²SCAN without spin, by our plane-wave PAW DFT code, at constant volume and with no part for electrons or spins.", "known_error": "They weren't checked against measurements. They leave out anharmonicity, expansion, the glass transition and the configurational entropy.", "heat_capacity_j_per_g_k": {"100 K": 0.13, "150 K": 0.188, "200 K": 0.231, "250 K": 0.265, "300 K": 0.289, "400 K": 0.321, "500 K": 0.34, "600 K": 0.352}, "vibrational_entropy_at_300_k_j_per_k_and_mole_of_atoms": 20.3, "zero_point_energy_mev_per_atom": 68.4}, "run_times": ["r²SCAN ground state and Kubo–Greenwood sums in our DFT code, 6 runs (100 atoms): 94 to 111 s each on 16 vCPUs (AMD EPYC).", "r²SCAN relaxation, perturbation theory and Allen–Feldman sums in our DFT code, 2 runs (100 atoms): 360 to 368 s each on 16 vCPUs (AMD EPYC)."]}